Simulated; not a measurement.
{"formula": "CuBS2", "space_group": "I-42d", "property": "point defect", "of": {"defect": "interstitial H"}, "method": {"name": "r²SCAN supercell at one k-point, searched from several starting structures in PBEsol, corrected for its size, and set against HSE06's band edges", "program": "VASP 6.6.1, with our DFT code for the band edges and the permittivity, and pydefect 0.10.1 for the correction", "known_error": "Hydrogen's levels were 0.07 eV from measured ones on average in eight semiconductors; formation energies were 0.5 eV off for Schottky and Frenkel pairs, nearly all in halides, and a like calculation of neutral oxygen vacancies was 0.8 eV off."}, "notes": ["Charges from +1 to −1 were calculated, in a supercell of 64 atoms whose images lie 10.0 Å apart. There, at one mean-value k-point, away from Γ, VASP relaxed eleven defect structures with PBEsol, and then, with r²SCAN, the best at each charge that the defect held. A relaxation stops, often at its first step in the second functional, once it is predicted to gain under 4 meV more in the first or 8 meV in the second, and that gain is counted. One that runs out of steps may have up to 50 meV left. The size correction (after Kumagai and Oba) uses a static permittivity of 9.0 to 9.2 by axis.", "H₂ is taken as no richer than at 1000 K and 1 bar, and all else is at 0 K. Steam and hydrogen's other gaseous compounds are counted only as solids at 0 K, so in a crystal that hydrogen reduces easily the true formation energy is higher.", "Only its likeliest places were calculated, so a lower one may have been missed. Only the nearest neighbours are listed, so longer bonds may be left out. HSE06 often makes so wide a gap too narrow, by a few tenths of an eV or, in the widest, by over 2 eV, so levels may lie further from one edge or both than is given, and one just inside the true gap may be missed. The edges' error also passes into the formation energies of charged states, and of those with a shallow or localised carrier.", "The remaining notes are on the crystal's structure and ground state.", "r²SCAN puts Cu's and Ag's filled d levels too high, so such a compound's gap is typically 0.6 to 1.1 eV too narrow, and can close."], "caution": "Some of these results are doubtful; see the notes after them.", "values": {"host_band_gap_eV": 2.77, "stable_charges": [1, -1], "transition_levels": [{"charges": "+1/-1", "above_valence_band_eV": 1.15, "below_conduction_band_eV": 1.62}], "formation_energy_with_fermi_level_at_valence_band_top_eV": {"+1": 1.22, "-1": 3.51}, "formation_energy_with_fermi_level_in_mid_gap_eV": 2.13, "growth_for_these_energies": {"favours_the_defect": "most", "chemical_potentials_from_elements_at_0_K_eV": {"H": -0.71}, "in_equilibrium_with": ["H₂ gas at 1000 K and 1 bar"]}}, "structure": {"cell": {"a": 4.988, "c": 9.042}, "sites": [["Cu", "4a", 0, 0, 0], ["B", "4b", 0, 0, 0.5], ["S", "8d", 0.303, 0.25, 0.125]], "relaxed_in": "r²SCAN", "starting_structure": "a calculated one from the Materials Project"}, "ground_state": {"method": "r²SCAN", "program": "our DFT code", "energy_above_hull_meV_per_atom": 0, "magnetic_order": "none"}, "notes_on_the_results": {"notes": ["Aligned by the mean electrostatic potential, HSE06's valence-band top lies 0.72 eV below r²SCAN's, and its conduction-band bottom 0.08 eV above r²SCAN's, whose gap is 1.97 eV with the supercell's settings. Unless it is said below, a deep level stays put while those edges move, so its depth changes by that edge's shift.", "The level (+1/−1) takes more than one electron at once (negative U), and there the charge 0 lies 0.65 eV higher with its hole self-trapped (and its self-interaction taken out).", "At a charge of +1, it has 1 S at 1.36 Å. At a charge of −1, it has 1 B at 1.17 Å, and one B atom has moved 1.0 Å towards it.", "These further numbers aren't settled. The distortion that traps the hole costs 0.26 eV, so that its light would peak at 2.01 eV.", "With the Fermi level at the valence-band top, the formation energy is 3.02 eV at a charge of 0. By these runs that charge is never stable."]}, "run_times": {"this_property": ["Our DFT code, r²SCAN single point (8 atoms, 75 k-points): 4 s on 4 vCPUs (AMD EPYC).", "Our DFT code, HSE06 single point with band energies (8 atoms, 75 k-points, bands at 2 k-points): 20 s on 16 vCPUs (AMD EPYC).", "Our DFT code, r²SCAN single point with band energies (8 atoms, 6×6×6 k-mesh, bands at 4 k-points): 6 s on 4 vCPUs (AMD EPYC).", "Our DFT code, r²SCAN DFPT Γ-point phonons, permittivity and Born charges with their ground state (8 atoms, 128 k-points, 128-point k-mesh for the density and further k-points of its own for the field's response): 12 s on 16 vCPUs (AMD EPYC).", "pydefect, finite-size charge corrections, 16 runs: 2 to 3 s each on 4 vCPUs (AMD EPYC), summing to 38 s.", "Its runs, timed or not, include those on the perfect crystal, and any on an element, but not those behind its hull of competing phases."]}}